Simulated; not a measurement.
{"formula": "Ti3Rh2Pt", "space_group": "Cmmm", "property": "plasma frequency and Fermi velocity", "method": {"name": "r²SCAN", "program": "The DFT code and BoltzTraP2 26.3.1", "known_error": "In our tests on 28 metals, its plasma frequencies missed the measured ones by 13% in the median and were mostly too high, most of all in the magnets Fe and FeSn, at 1.7 and 2.6 times the measured."}, "notes": ["BoltzTraP2 interpolated the bands from 9546 irreducible k-points. The sums over the Fermi surface are at 300 K, without spin–orbit coupling. The plasma frequency is Drude's, unscreened. All electrons are taken to have one mean free path λ, which isn't calculated. Correlations that make electrons heavier are left out.", "These are the figures of the magnetic order that is given, and can change much with that order."], "caution": "The crystal's structure or ground state is in some doubt; see the notes after the results.", "values": {"plasma_frequency_eV": 4.81, "rms_fermi_velocity_1e5_m_per_s": 3.97, "resistivity_times_mean_free_path_1e-16_ohm_m2": 9.71, "lowest_plasma_frequency_eV": 4.41, "highest_plasma_frequency_eV": 5.3, "resistivity_times_mean_free_path_along_best_axis_1e-16_ohm_m2": 8.73, "resistivity_times_mean_free_path_along_worst_axis_1e-16_ohm_m2": 11.1}, "structure": {"cell": {"a": 4.081, "b": 12.215, "c": 3.601}, "sites": [["Ti", "2a", 0, 0, 0], ["Ti", "4i", 0, 0.3312, 0], ["Rh", "4j", 0, 0.166, 0.5], ["Pt", "2c", 0.5, 0, 0.5]], "relaxed_in": "r²SCAN", "starting_structure": "a calculated one from the Alexandria database"}, "ground_state": {"method": "r²SCAN", "program": "dft", "energy_above_hull_meV_per_atom": 28, "magnetic_order": "antiferromagnetic"}, "notes_on_the_results": {"notes": ["The plasma frequency is 5.30 eV along c, 4.67 along a and 4.41 along b, with a root mean square of 4.81. On their own k-mesh, these sums have 0.84 states per eV and atom at the Fermi level.", "The resistivity times λ is 8.73 × 10⁻¹⁶ Ω m² along c, 9.57 along a and 11.1 along b, with a harmonic mean of 9.71.", "The remaining notes are on the crystal's structure and ground state.", "DFT often gives a metal weak moments that the real one lacks, so this one's may not be real."]}, "run_times": {"this_property": ["r²SCAN single point with band energies, 41 runs (12 atoms, 480 k-points, spin-polarised): from 22 s (bands at 83 k-points) to 54 s (bands at 455 k-points) on 16 vCPUs (AMD EPYC), summing to 28 min.", "BoltzTraP2, band interpolation and Boltzmann transport, 4 runs (12 atoms, 26 bands): from 13 s (83 irreducible k-points) to 27 s (509 irreducible k-points) on 4 vCPUs (AMD EPYC), summing to 80 s.", "BoltzTraP2, band interpolation and Boltzmann transport, 2 runs (12 atoms, 26 bands): 59 s (3,496 irreducible k-points) and 6.3 min (9,546 irreducible k-points) on 32 vCPUs.", "Together these used 11 vCPU-hours."]}}